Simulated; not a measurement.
{"series": "Loss of NH2 from Ga(NH2)ₙ(NMe2)₃₋ₙ as a radical, in the gas", "what_changes": "the number of NH2 ligands, n", "about": "These values are gathered from the members' own records, and the series may have further members that aren't given here. A pair of members is compared in the methods that have both. The methods disagree on it if two put it in opposite orders, each by more than any stated margin, and it's otherwise too close to tell if one is within that margin. Signs are counted likewise. A percentage is null where the mean size is within the margin. Agreement between methods doesn't show that they're right.", "quantities": [{"quantity": "the reaction's enthalpy at 298 K, in kJ/mol", "methods_and_checks": ["Single points, in Gaussian bases, on PBE0-D3(BJ) structures, with shared vibrational and spin–orbit terms. CCSD(T) is in a triple-zeta basis, with MP2's correction to quadruple zeta. A member may never have been made. The check that follows covers only the members that are marked as within it. On 36 measured main-group bond enthalpies (nearly all to H, halogens or alkyls, and none of them to Ga or In), ωB97M-V is off by a mean of 10 kJ/mol (3.1%), and passes the marks that were set beforehand."], "members": [{"member": "Ga(NH2)(NMe2)2", "ωB97M-V": 370.2, "PBE0-D3(BJ)": 355.6, "r²SCAN-D4": 340.6, "ωB97M(2)": 374.5, "CCSD(T)": 373.3}, {"member": "Ga(NH2)2(NMe2)", "ωB97M-V": 374.1, "PBE0-D3(BJ)": 360.3, "r²SCAN-D4": 347.9, "ωB97M(2)": 378.1, "CCSD(T)": 377.4}, {"member": "Ga(NH2)3", "ωB97M-V": 374.0, "PBE0-D3(BJ)": 361.3, "r²SCAN-D4": 349.3, "ωB97M(2)": 379.3, "CCSD(T)": 378.9}], "agreement": {"margin": 4.0, "all methods": {"on_each_member's_sign": {"agree": 3, "disagree": 0}, "on_each_pair's_order": {"agree": 0, "disagree": 0, "too_close_to_tell": 3}}, "PBE0-D3(BJ) against ωB97M-V": {"on_each_member's_sign": {"agree": 3, "disagree": 0}, "on_each_pair's_order": {"agree": 0, "disagree": 0, "too_close_to_tell": 3}, "mean_difference": -13.7, "mean_absolute_difference_as_percent_of_the_mean_size": 3.7, "mean_absolute_difference_in_changes_between_members_as_percent_of_their_mean_size": null}, "r²SCAN-D4 against ωB97M-V": {"on_each_member's_sign": {"agree": 3, "disagree": 0}, "on_each_pair's_order": {"agree": 0, "disagree": 0, "too_close_to_tell": 3}, "mean_difference": -26.8, "mean_absolute_difference_as_percent_of_the_mean_size": 7.2, "mean_absolute_difference_in_changes_between_members_as_percent_of_their_mean_size": null}, "ωB97M(2) against ωB97M-V": {"on_each_member's_sign": {"agree": 3, "disagree": 0}, "on_each_pair's_order": {"agree": 0, "disagree": 0, "too_close_to_tell": 3}, "mean_difference": 4.53, "mean_absolute_difference_as_percent_of_the_mean_size": 1.2, "mean_absolute_difference_in_changes_between_members_as_percent_of_their_mean_size": null}, "CCSD(T) against ωB97M-V": {"on_each_member's_sign": {"agree": 3, "disagree": 0}, "on_each_pair's_order": {"agree": 0, "disagree": 0, "too_close_to_tell": 3}, "mean_difference": 3.77, "mean_absolute_difference_as_percent_of_the_mean_size": 1.0, "mean_absolute_difference_in_changes_between_members_as_percent_of_their_mean_size": null}}}, {"quantity": "the length of the bond that breaks, in Å", "methods_and_checks": ["Relaxed in PBE0-D3(BJ), in the DFT code. On 33 measured gas-phase bond lengths, PBE0-D3(BJ) is off by a mean of 0.009 Å (0.5%), and passes the marks that were set beforehand."], "members": [{"member": "Ga(NH2)(NMe2)2", "PBE0-D3(BJ)": 1.819}, {"member": "Ga(NH2)2(NMe2)", "PBE0-D3(BJ)": 1.818}, {"member": "Ga(NH2)3", "PBE0-D3(BJ)": 1.816}]}]}